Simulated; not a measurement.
{"formula": "Hf3ZrO8", "space_group": "P1", "property": "point defect", "of": {"defect": "Cl on O's site", "site": ["O", "1a", 0.3373, 0.6371, 0.6027]}, "method": {"name": "HSE06 supercell at one k-point, with the atoms held where r²SCAN left them after a search in PBEsol, and corrected for its size", "program": "VASP 6.6.1, with our DFT code for the band gap and the permittivities, and pydefect 0.10.1 for the correction", "known_error": "Twenty donors' levels were 0.13 eV from measured ones on average, but the eight deeper than 0.1 eV were 0.3 off and the worst 1.2."}, "notes": ["Only the nearest neighbours are listed, so longer bonds may be left out.", "The remaining notes are on the crystal's structure and ground state.", "The gap in r²SCAN is typically 20 to 30% too narrow, by our tests."], "caution": "Some of these results are doubtful; see the notes after them.", "values": {"host_band_gap_eV": 5.78, "stable_charges": [1, -1], "further_charges_may_be_stable": true, "transition_levels": [{"charges": "+1/-1", "above_valence_band_eV": 5.15, "below_conduction_band_eV": 0.63}]}, "structure": {"cell": {"a": 5.041, "b": 5.069, "c": 5.256, "alpha": 90.09, "beta": 90.01, "gamma": 90.15}, "sites": [["Hf", "1a", 0, 0, 0], ["Hf", "1a", 0, 0.5007, 0.4353], ["Hf", "1a", 0.5346, 0.5004, 0.9356], ["Zr", "1a", 0.5329, 0.0008, 0.4989], ["O", "1a", 0.1954, 0.1417, 0.3358], ["O", "1a", 0.2008, 0.6429, 0.1035], ["O", "1a", 0.3369, 0.1406, 0.8374], ["O", "1a", 0.3373, 0.6371, 0.6027], ["O", "1a", 0.7301, 0.2514, 0.1981], ["O", "1a", 0.7312, 0.7498, 0.2353], ["O", "1a", 0.8069, 0.2504, 0.7001], ["O", "1a", 0.8076, 0.7491, 0.7367]], "relaxed_in": "r²SCAN", "starting_structure": "an ordered model of a disordered alloy, made by putting other elements into a structure from the Materials Project or the Crystallography Open Database and relaxing it with the learned potential PET-OMat"}, "ground_state": {"method": "r²SCAN", "program": "our DFT code", "energy_above_hull_meV_per_atom": 20, "magnetic_order": "none"}, "repeats": [{"of": "the study of a defect in HSE06", "report": ["Our DFT code repeated one HSE06 run for each charge that counts, on the structure that was picked from VASP's runs, with its own PAW files. Counting from the valence-band top, it has (+1/−1) at 5.18 eV (5.15 eV). VASP's values are in brackets. The gap, the step from the supercell's k-point to the true valence-band top and the permittivity weren't repeated. Our DFT code's orbitals weren't examined, so VASP's runs decide which states count."], "run_times": {"this_calculation": ["Our DFT code, HSE06 single point, 4 runs (96 atoms, 1 k-point): from 1.7 min to 3.8 min (spin-polarised) on 16 vCPUs (AMD EPYC), summing to 9.5 min.", "pydefect, finite-size charge corrections, 2 runs: 3 s each on 4 vCPUs (AMD EPYC).", "Our DFT code, r²SCAN single point with band energies (12 atoms, 128 k-points, bands at 26 k-points): 20 s on 4 vCPUs (AMD EPYC).", "Together these used 2.6 vCPU-hours."]}}], "notes_on_the_results": {"notes": ["Charges from +1 to −1 were calculated, in a supercell of 96 atoms whose images lie 10.5 Å apart. There, at one mean-value k-point, away from Γ, VASP relaxed twelve defect structures with PBEsol, and then, with r²SCAN, the best at each charge that the defect held. A relaxation stops, often at its first step in the second functional, once it is predicted to gain under 4 meV more in the first or 8 meV in the second, and that gain is counted. One that runs out of steps may have up to 50 meV left. The size correction (after Kumagai and Oba) uses a static permittivity of 20 to 25 by axis. Of three sites it is on the one that is lowest at a charge of +1, by 0.76 and 0.79 eV in PBEsol. Its other charges were started only there, and on another site its levels may differ. Of the eight sites that O has, only three were calculated.", "VASP then ran HSE06 on four of the defect's structures and on the perfect cell, with the atoms held. Those are the states that were stable in r²SCAN or might become so, and the hybrid hasn't tested any other charge. The valence-band top is the perfect cell's highest level, moved by r²SCAN's step from its k-point to the true top, and the gap of 5.8 eV is HSE06's by our DFT code. These values leave out spin–orbit coupling, which narrows the ground state's gap by 0.03 eV.", "As the Fermi level rises through the gap, the defect's charge goes from +1 to −1. (+1/−1) lies 5.15 eV above the valence-band top and 0.63 eV below the conduction-band bottom. It takes more than one electron at once, but there the charge 0 lies 0.07 eV higher, so near that a negative U isn't shown.", "Counting from the valence-band top, the study from r²SCAN's energies, in the same gap, has (+1/0) at 5.03 eV; (0/−1) unsettled at 5.11 eV. That study's energy at a charge of 0 isn't plain r²SCAN's, whose self-interaction tends to spread a carrier. The trapped electron's energy is taken from its orbital, as calculated in the same structure without that carrier.", "At a charge of +1, it has 2 Hf at 2.37 to 2.43 Å, 1 Zr at 2.52 Å and 6 O at 2.57 to 2.88 Å, where O had 2 Hf at 2.03 to 2.13 Å, 1 Zr at 2.16 Å and 6 O at 2.54 to 2.96 Å, and lies 0.3 Å off the site. At a charge of −1, it has 2 Hf at 2.41 to 2.45 Å, 1 Zr at 2.53 Å and 6 O at 2.62 to 2.84 Å, where O had 2 Hf at 2.03 to 2.13 Å, 1 Zr at 2.16 Å and 6 O at 2.54 to 2.96 Å.", "With self-interaction taken out, the study in r²SCAN traps an electron 0.75 eV from the conduction-band bottom, at a charge of 0. Methods can differ by half an eV or more on such a carrier, even on one structure.", "HSE06 often makes so wide a gap too narrow, by a few tenths of an eV or, in the widest, by over 2 eV, so levels may lie further from one edge or both than is given, and one just inside the true gap may be missed."]}, "run_times": {"this_property": ["Our DFT code, r²SCAN single point (12 atoms, 90 k-points): 11 s on 4 vCPUs (AMD EPYC).", "Our DFT code, HSE06 single point with band energies (12 atoms, 36 k-points, bands at 2 k-points): 37 s on 16 vCPUs (AMD EPYC).", "Our DFT code, r²SCAN single point with band energies (12 atoms, 128 k-points, bands at 4 k-points): 13 s on 4 vCPUs (AMD EPYC).", "Our DFT code, r²SCAN DFPT Γ-point phonons, permittivity and Born charges with their ground state (12 atoms, 90 k-points, 90-point k-mesh for the density and further k-points of its own for the field's response): 76 s on 16 vCPUs (Intel Xeon).", "pydefect, finite-size charge corrections, 20 runs: 2 to 5 s each on 4 vCPUs, summing to 56 s.", "Its runs, timed or not, include those on the perfect crystal, and the semilocal search for the defect's structures."]}}